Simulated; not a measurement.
{"formula": "Nd2O2(CN2)", "space_group": "P-3m1", "property": "band gap", "method": {"name": "HSE06, without phonons or spin–orbit coupling", "program": "our DFT code"}, "notes": ["Real 4f levels can lie within the gap, and absorb light below it.", "The remaining notes are on the crystal's structure and ground state.", "Nd is calculated as trivalent, with its 4f electrons held in the core, so their moment and levels are left out. Its PAW file is pslibrary's, regenerated with an added f projector that was set by agreement with VASP."], "values": {"band_gap_eV": 4.97, "gap_type": "direct", "valence_top_at": "Γ", "conduction_bottom_at": "Γ", "least_direct_gap_eV": 4.97}, "structure": {"cell": {"a": 3.904, "c": 8.341}, "sites": [["Nd", "2d", "1/3", "2/3", 0.3193], ["C", "1a", 0, 0, 0], ["O", "2d", "1/3", "2/3", 0.6034], ["N", "2c", 0, 0, 0.1473]], "relaxed_in": "r²SCAN", "starting_structure": "a calculated one from the Materials Project"}, "ground_state": {"method": "r²SCAN", "program": "our DFT code", "energy_above_hull_meV_per_atom": 0, "band_gap_eV": 4.13, "magnetic_order_without_4f_moments": "none"}, "notes_on_the_results": {"notes": ["The remaining notes are on the crystal's structure and ground state.", "An estimate puts this formula's other structure higher. It rests on a stored DFT result in VASP's r²SCAN, shifted by a fit to the scale of our DFT code's r²SCAN. Only the shift depends on a structure that a learned potential relaxed."], "on_the_method": {"known_error": "In our tests on crystals other than halides to which it gave 4 to 6 eV, HSE06 missed 14 measured band gaps by 0.4 eV on average, nearly always too narrow, and 28 edges of absorption by as much, either way."}}, "run_times": {"this_property": ["Our DFT code, HSE06 single point with band energies (7 atoms, 75 k-points, bands at 6 k-points): 25 s on 16 vCPUs (AMD EPYC)."]}}